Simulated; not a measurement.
{"formula": "Sc4AuGaC2", "space_group": "P-6m2", "property": "plasma frequency and Fermi velocity", "method": {"name": "r²SCAN", "program": "The DFT code and BoltzTraP2 26.3.1", "known_error": "In our tests on 28 metals, its plasma frequencies missed the measured ones by 13% in the median and were mostly too high, most of all in the magnets Fe and FeSn, at 1.7 and 2.6 times the measured."}, "notes": ["BoltzTraP2 interpolated the bands from 300 irreducible k-points. The sums over the Fermi surface are at 300 K, without spin–orbit coupling. The plasma frequency is Drude's, unscreened. All electrons are taken to have one mean free path λ, which isn't calculated. Correlations that make electrons heavier are left out.", "These are the figures of the magnetic order that is given, and can change much with that order."], "caution": "The crystal's structure or ground state is in some doubt; see the notes after the results.", "values": {"plasma_frequency_eV": 3.01, "rms_fermi_velocity_1e5_m_per_s": 3.24, "resistivity_times_mean_free_path_1e-16_ohm_m2": 22.9, "lowest_plasma_frequency_eV": 0.99, "highest_plasma_frequency_eV": 3.62, "resistivity_times_mean_free_path_along_best_axis_1e-16_ohm_m2": 16.7, "resistivity_times_mean_free_path_along_worst_axis_1e-16_ohm_m2": 88.2, "spin_polarisation_of_current_percent": -10}, "structure": {"cell": {"a": 3.364, "c": 13.802}, "sites": [["Sc", "2g", 0, 0, 0.3348], ["Sc", "2h", "1/3", "2/3", 0.158], ["Au", "1a", 0, 0, 0], ["Ga", "1d", "1/3", "2/3", 0.5], ["C", "2i", "2/3", "1/3", 0.241]], "relaxed_in": "r²SCAN", "starting_structure": "a calculated one from the Open Quantum Materials Database"}, "ground_state": {"method": "r²SCAN", "program": "dft", "energy_above_hull_meV_per_atom": 72, "magnetic_order": "ferromagnetic", "kind_of_order_is_decided_in_this_method": false}, "notes_on_the_results": {"notes": ["The plasma frequency is 3.62 eV in the ab plane and 0.99 along c, with a root mean square of 3.01.", "The resistivity times λ is 16.7 × 10⁻¹⁶ Ω m² in the ab plane and 88.2 along c, with a harmonic mean of 22.9.", "The mean plasma frequency is 2.03 eV for the majority spin and 2.23 eV for the minority spin, which add in squares. In these sums the two spins have 0.43 and 0.13 states per eV and atom, with root-mean-square velocities of 2.49 and 4.93 × 10⁵ m/s. With one relaxation time, the current's spin polarisation is 10%, in favour of the minority spin.", "The remaining notes are on the crystal's structure and ground state.", "The magnetic order is undecided, since no order with opposed spins was tried. DFT often gives a metal weak moments that the real one lacks, so this one's may not be real."]}, "run_times": {"this_property": ["r²SCAN single point with band energies, 5 runs (8 atoms, 900 k-points, spin-polarised): from 15 s (bands at 300 k-points) to 58 s (bands at 320 k-points) on 16 vCPUs, summing to 3.0 min.", "BoltzTraP2, band interpolation and Boltzmann transport, 3 runs (8 atoms, 8 bands): from 7 s (72 irreducible k-points) to 8 s (300 irreducible k-points) on 4 vCPUs (AMD EPYC), summing to 22 s.", "Together these used 49 vCPU-minutes."]}}